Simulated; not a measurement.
{"step": "Hf(NH3)* → Hf* + NH3*", "face": "HfN(100)", "about": "Part of a network of reactions for the thermal atomic layer deposition of HfN on itself. The slab was cut from the crystal at rev-vdW-DF2's lattice (a = 4.529 Å), and is 6.9 Å thick, with its lowest 50% of atoms held and Hf and N outermost. In rev-vdW-DF2 it had the lowest surface energy of 6 endings with the film's own formula, of 6 low-index faces that aren't polar, each in its smallest cell. In rev-vdW-DF2's tests of this slab with Cl, CO and an adatom, a finer k-mesh than the energies' moved an energy of adsorption by up to 0.02 eV (1.1%), a wider cell (where the site was the same) by 0.01 eV (0.6%), and more held layers by 0.07 eV (3.0%), where the percentages are of those energies' mean size. Its low work function can bring the program's warning of density in the vacuum, but 7.5 Å more vacuum moved the energies of NH₃, NH₂ and Br by at most 0.001 eV (0.1% of their binding). Vibrations are taken on a rigid slab, so by the reduced mass the stretch of a bond to one of its N, other than H's, can be a quarter or more too low.", "method": "Plane-wave PAW DFT in our DFT code. rev-vdW-DF2 made the structures and vibrations, from starts that learned potentials proposed, and r²SCAN+rVV10, optB88-vdW and RPBE are single points on those structures. optB88-vdW is close kin to rev-vdW-DF2, so their agreement shows little, and RPBE has no dispersion, so it binds large fragments too weakly. A star marks what is adsorbed. Each fragment is alone in its cell on a clean face, where a film that grows is crowded and rough. Energies are electronic, with no zero-point energy unless they say so. The slab is Hf40N40, with its lowest 40 atoms held, in a cell of 1.03 nm² by 25 Å, with a dipole correction. Its k-mesh is 2×2 shifted for structures and 3×3 for energies, which are extrapolated from a Gaussian smearing of 0.2 eV. Each energy had a search for lower electronic states. rev-vdW-DF2's also tested for a magnet, and the other methods have spin only where it found one. Wavenumbers are with the slab held still, so by the reduced mass the stretch of a bond to one of its atoms is too low, by up to about half where that atom is much the lighter. Reactants and products are each at their lowest found, and apart, from runs that aren't among those timed here. Atoms count as bonded within 1.22 times the sum of their covalent radii plus 0.1 Å, and hollows of different stacking aren't told apart.", "search": "The learned potential PET-MAD began 18 scans and 40 guesses with the bonds half made, and refined the lowest, which it also tried at 24 other places. Another learned potential climbed from 32 copies of the lowest tops. DFT tried 1 of the lowest paths, and a lower one may exist. Moves between sites and conformers are taken to be faster than the step. One calculator jumped between all these structures, which is the likely cause of any warning on its trajectory's energy.", "known_errors": ["Against 15 barriers of small molecules on Ru, Rh, Ir and NiAl, derived from measurements (three are those of functionals that match molecular beams, one of them RPBE), the mean absolute error was 0.41 eV (46% of the mean size) in rev-vdW-DF2, 0.50 (55%) in r²SCAN+rVV10, 0.35 (39%) in optB88-vdW and 0.16 (18%) in RPBE. On average rev-vdW-DF2 put the 7 from the gas 0.56 eV (77%) too low, the 5 splittings on the surface 0.29 eV (31%) too low and the 3 recombinations 0.28 eV (22%) too high. In rev-vdW-DF2, 29 differences between them of over 0.2 eV (0.87 on average) were 58% off, and 86% had the right sign. So rev-vdW-DF2 missed our pass mark (0.2 eV and 25%, with differences under 50% off and 85% right in sign). RPBE met it. Trends between faces are barely tested. No measured case had a halogen, a precursor or a large ligand, or was on Mo or a silicide.", "In all 26 whole reactions that were checked against tabulated enthalpies (of metal halides, carbonyls and RuO₄), all four methods put the way from the gaseous precursor to the film too far uphill, by a mean 1.6 to 1.9 eV a molecule (47% to 57% of the mean size). Their spread doesn't show this error, and how it's shared among the steps is unknown.", "A random 162 steps were searched again on PET-MAD alone, about three times as hard and from another seed. In rev-vdW-DF2 its top was over 0.1 eV lower (about 14% of a typical barrier) in 24, and that much higher in 11. Only 10 of the lower ones were converged saddles that lead to the products, and those were at most 0.5 eV lower.", "As a test of the program alone, VASP made r²SCAN+rVV10 single points on the same structures for 1099 steps of smaller fragments without spin. Its barriers differed from our DFT code's by a mean 0.004 eV (0.6% of their mean size), and by at most 0.03."], "outcome": "The top is a saddle that was converged on DFT's forces, with a negative curvature along its mode. DFT relaxations from its two sides gave the structures before and after it. Those could stop at 0.05 eV/Å, so either may be a shelf and no true minimum.", "top_above_the_reactants_eV": {"rev-vdW-DF2": 0.54, "r²SCAN+rVV10": 0.65, "optB88-vdW": 0.55, "RPBE": 0.8, "range": "0.26 eV, 41% of their mean size (0.11 eV without RPBE)"}, "reaction_energy_eV": {"rev-vdW-DF2": 0.03, "r²SCAN+rVV10": 0.08, "optB88-vdW": 0.0, "RPBE": 0.24, "range": "0.24 eV, of values near zero (0.08 eV without RPBE)", "signs": "too near zero to tell"}, "rates": {"about": "By transition-state theory, at kT/h over the highest in free energy of the top and the two sides, with no tunnelling, diffusion or count of equivalent paths. Where two fragments meet, a constant is per site, and is to be multiplied by both coverages. The adsorbate's atoms vibrate harmonically on a rigid slab, with imaginary modes and those under 50 cm⁻¹ raised to that, which understates the entropy of what is loosely bound.", "°C": [200, 300, 400], "forward": {"rev-vdW-DF2_zero_point_change_to_the_top_eV": -0.02, "rev-vdW-DF2_prefactor_over_the_top_at_300_°C_per_s": "7.5e+11", "log10_rate_constant_per_s": {"rev-vdW-DF2": [6.3, 7.3, 8.0], "r²SCAN+rVV10": [5.2, 6.4, 7.2], "optB88-vdW": [6.3, 7.2, 7.9], "RPBE": [3.6, 5.1, 6.1], "range": [2.7, 2.2, 1.9], "range_without_RPBE": [1.1, 0.9, 0.8]}}, "backward": {"rev-vdW-DF2_zero_point_change_to_the_top_eV": -0.04, "rev-vdW-DF2_prefactor_over_the_top_at_300_°C_per_s": "1.5e+12", "log10_rate_constant_per_s": {"rev-vdW-DF2": [7.1, 8.0, 8.6], "r²SCAN+rVV10": [6.5, 7.5, 8.2], "optB88-vdW": [6.7, 7.7, 8.4], "RPBE": [6.7, 7.7, 8.4], "range": [0.6, 0.5, 0.4], "range_without_RPBE": [0.6, 0.5, 0.4]}}}, "in_rev-vdW-DF2": {"apart": {"Hf(NH3)*": "Hf to 4 Hf and 1 N", "Hf*": "Hf to 4 Hf and 1 N", "NH3*": "N to 1 Hf"}, "along_the_path": {"before": {"eV_against_the_top_on_the_structures_mesh": -0.55, "parting_Hf1–N2_Å": 2.36, "bonded": "Hf to 4 Hf and 1 N"}, "top": {"eV_against_the_top_on_the_structures_mesh": 0.0, "parting_Hf1–N2_Å": 2.57, "bonded": "Hf to 4 Hf and 1 N; N to 1 Hf"}, "after": {"eV_against_the_top_on_the_structures_mesh": -0.2, "parting_Hf1–N2_Å": 3.25, "bonded": "Hf to 4 Hf and 1 N; N to 1 Hf"}}, "at_the_top": {"bonds_to_the_slab_Å": {"Hf1–N(s)": [2.06], "Hf1–Hf(s)": [3.05, 3.06, 3.07, 3.08], "N2–Hf(s)": [2.67]}, "own_bonds_Å": {"Hf1–N2": 2.57, "N2–H3": 1.03, "N2–H4": 1.03, "N2–H5": 1.05}, "bader_charge_e": 0.27, "bader_charges_e": {"Hf1": 0.38, "N2": -1.18, "H3": 0.35, "H4": 0.35, "H5": 0.37}, "work_function_eV": {"clean": 2.87, "with_it": 2.63}, "d_band_centre_of_the_bonded_atoms_when_clean_eV": 1.44, "moment_of_the_cell_μB": 1.16, "largest_move_of_a_slab_atom_Å": 0.12, "wavenumbers_cm-1": "80i 59 73 75 150 187 219 453 461 1174 1532 1546 3041 3253 3336", "structure_Å": "Hf1 0.00 0.00 1.97; N2 -1.14 -2.22 2.57; H3 -0.42 -2.60 3.20; H4 -1.91 -1.83 3.14; H5 -1.56 -3.05 2.09; Hf(s) -2.04 1.07 -0.05; Hf(s) 1.05 2.09 -0.03; Hf(s) 2.08 -1.00 -0.05; Hf(s) -1.00 -2.01 -0.09; N(s) 0.02 0.04 -0.09"}}, "run_times": ["a search for a fragment's poses with the learned potential PET-MAD (85 atoms): 182 s on 16 vCPUs (AMD EPYC).", "a search for a step's saddles with the learned potential PET-MAD (85 atoms): 942 s on 16 vCPUs (AMD EPYC).", "rev-vdW-DF2 search for a saddle and its ends in our DFT code, with the learned potential PET-MAD choosing the steps (85 atoms): 1,740 s on 16 vCPUs (Intel Xeon).", "rev-vdW-DF2 relaxation of a slab in our DFT code (80 atoms): 41 s on 16 vCPUs (AMD EPYC).", "rev-vdW-DF2 single point on a slab in our DFT code, with a search for lower electronic states, 3 runs (80 to 85 atoms): 50 to 641 s each on 16 vCPUs (AMD EPYC, Intel Xeon).", "r²SCAN+rVV10 single point on a slab in our DFT code, with a search for lower electronic states, 2 runs (80 to 85 atoms): 185 to 1,123 s each on 16 vCPUs (AMD EPYC).", "optB88-vdW single point on a slab in our DFT code, with a search for lower electronic states, 2 runs (80 to 85 atoms): 68 to 490 s each on 16 vCPUs (AMD EPYC).", "RPBE single point on a slab in our DFT code, with a search for lower electronic states, 2 runs (80 to 85 atoms): 60 to 808 s each on 16 vCPUs (AMD EPYC).", "searches for saddles and their ends with a learned potential, and not DFT (85 atoms): 23 s on one shared H100.", "rev-vdW-DF2 force constants of an adsorbate by finite differences in our DFT code (85 atoms): 2,999 s on 16 vCPUs (Intel Xeon)."]}